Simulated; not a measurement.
{"series": "Ni(tmeda)Cl2* → Ni(CH3N(CH2)CH2CH2N(CH3)CH3)Cl2* + H* (tmeda is tetramethylethylenediamine, C6H16N2), on the clean faces of conductors", "what_changes": "the face", "about": "These values are gathered from the members' own records, and the series may have further members that aren't given here. A pair of members is compared in the methods that have both. The methods disagree on it if two put it in opposite orders, each by more than any stated margin, and it's otherwise too close to tell if one is within that margin. Signs are counted likewise. A percentage is null where the mean size is within the margin. Agreement between methods doesn't show that they're right.", "quantities": [{"quantity": "the reaction's energy, in eV", "methods_and_checks": ["Plane-wave PAW DFT. rev-vdW-DF2 made the structures and vibrations, from starts that learned potentials proposed, and r²SCAN+rVV10, optB88-vdW and RPBE are single points on those structures. optB88-vdW is close kin to rev-vdW-DF2, so their agreement shows little, and RPBE has no dispersion, so it binds large fragments too weakly. A star marks what is adsorbed. Each fragment is alone in its cell on a clean face, where a film that grows is crowded and rough. Energies are electronic, with no zero-point energy unless they say so. Against 9 binding energies of H, O and small molecules on Ru, Rh and Ir, derived from measurements, the mean absolute error was 0.33 eV (29% of the mean size) in rev-vdW-DF2, 0.49 (43%) in r²SCAN+rVV10, 0.33 (29%) in optB88-vdW and 0.29 (25%) in RPBE. In rev-vdW-DF2, all of them were too strong. RPBE's error is mostly that of NH₃ and two alkanes, which it binds too weakly or not at all. In rev-vdW-DF2, 7 differences between them of over 0.2 eV (0.61 on average) were 25% off, and 100% had the right sign. So rev-vdW-DF2 missed our pass mark (0.2 eV and 25%, with differences under 50% off and 85% right in sign). Trends between faces are barely tested. No measured case had a halogen, a precursor or a large ligand, or was on Mo or a compound. In all 26 whole reactions that were checked against tabulated enthalpies (of metal halides, carbonyls and RuO₄), all four methods put the way from the gaseous precursor to the film too far uphill, by a mean 1.6 to 1.9 eV a molecule (47% to 57% of the mean size). Their spread doesn't show this error, and how it's shared among the steps is unknown."], "members": [{"member": "NiAl(100)", "rev-vdW-DF2": -0.83, "r²SCAN+rVV10": -0.92, "optB88-vdW": -0.9, "RPBE": -0.69}, {"member": "NiAl(110)", "note": "Ni(tmeda)Cl2* is taken as it lands from the gas, with no full bond from its Ni to the slab. A form with one may be much lower, and may be the one in which it lands on another face.", "rev-vdW-DF2": -0.36, "r²SCAN+rVV10": -0.24, "optB88-vdW": -0.28, "RPBE": 0.24}, {"member": "NiSi(111)", "rev-vdW-DF2": -1.69, "r²SCAN+rVV10": -1.56, "optB88-vdW": -1.6, "RPBE": -1.27}, {"member": "Ni₂Al₃(10-11)", "rev-vdW-DF2": -0.25, "r²SCAN+rVV10": -0.28, "optB88-vdW": -0.32, "RPBE": -0.16}], "agreement": {"margin": 0.05, "all methods but RPBE": {"on_each_member's_sign": {"agree": 4, "disagree": 0}, "on_each_pair's_order": {"agree": 5, "disagree": 0, "too_close_to_tell": 1}}, "all methods": {"on_each_member's_sign": {"agree": 3, "disagree": 1}, "on_each_pair's_order": {"agree": 5, "disagree": 1}}, "r²SCAN+rVV10 against rev-vdW-DF2": {"on_each_member's_sign": {"agree": 4, "disagree": 0}, "on_each_pair's_order": {"agree": 5, "disagree": 0, "too_close_to_tell": 1}, "mean_difference": 0.0325, "mean_absolute_difference_as_percent_of_the_mean_size": 11.8, "mean_absolute_difference_in_changes_between_members_as_percent_of_their_mean_size": 16.9}, "optB88-vdW against rev-vdW-DF2": {"on_each_member's_sign": {"agree": 4, "disagree": 0}, "on_each_pair's_order": {"agree": 5, "disagree": 0, "too_close_to_tell": 1}, "mean_difference": 0.0075, "mean_absolute_difference_as_percent_of_the_mean_size": 9.9, "mean_absolute_difference_in_changes_between_members_as_percent_of_their_mean_size": 13.2}, "RPBE against rev-vdW-DF2": {"on_each_member's_sign": {"agree": 3, "disagree": 1}, "on_each_pair's_order": {"agree": 5, "disagree": 1}, "mean_difference": 0.312, "mean_absolute_difference_as_percent_of_the_mean_size": 39.9, "mean_absolute_difference_in_changes_between_members_as_percent_of_their_mean_size": 37.8}}}, {"quantity": "the barrier, as the rise from the reactants to the highest of them, the top and the products, in eV", "methods_and_checks": ["Plane-wave PAW DFT. rev-vdW-DF2 made the structures and vibrations, from starts that learned potentials proposed, and r²SCAN+rVV10, optB88-vdW and RPBE are single points on those structures. optB88-vdW is close kin to rev-vdW-DF2, so their agreement shows little, and RPBE has no dispersion, so it binds large fragments too weakly. A star marks what is adsorbed. Each fragment is alone in its cell on a clean face, where a film that grows is crowded and rough. Energies are electronic, with no zero-point energy unless they say so. Against 15 barriers of small molecules on Ru, Rh, Ir and NiAl, derived from measurements (three are those of functionals that match molecular beams, one of them RPBE), the mean absolute error was 0.41 eV (46% of the mean size) in rev-vdW-DF2, 0.50 (55%) in r²SCAN+rVV10, 0.35 (39%) in optB88-vdW and 0.16 (18%) in RPBE. On average rev-vdW-DF2 put the 7 from the gas 0.56 eV (77%) too low, the 5 splittings on the surface 0.29 eV (31%) too low and the 3 recombinations 0.28 eV (22%) too high. In rev-vdW-DF2, 29 differences between them of over 0.2 eV (0.87 on average) were 58% off, and 86% had the right sign. So rev-vdW-DF2 missed our pass mark (0.2 eV and 25%, with differences under 50% off and 85% right in sign). RPBE met it. Trends between faces are barely tested. No measured case had a halogen, a precursor or a large ligand, or was on Mo or a silicide. In all 26 whole reactions that were checked against tabulated enthalpies (of metal halides, carbonyls and RuO₄), all four methods put the way from the gaseous precursor to the film too far uphill, by a mean 1.6 to 1.9 eV a molecule (47% to 57% of the mean size). Their spread doesn't show this error, and how it's shared among the steps is unknown."], "members": [{"member": "NiAl(100)", "note": "Each method takes the free molecule at its own lowest spin, with 0 unpaired electrons in rev-vdW-DF2, but 2 in r²SCAN+rVV10 and 2 in RPBE. On the surface they all began from rev-vdW-DF2's spin, so one that favours another may bind it too weakly, by up to several tenths of an eV. On PET-MAD the molecule broke as it landed in 37 of 112 tries, so it probably also has a faster way to split than this one.", "rev-vdW-DF2": 1.05, "r²SCAN+rVV10": 1.05, "optB88-vdW": 1.11, "RPBE": 1.22}, {"member": "NiAl(110)", "note": "Ni(tmeda)Cl2* is taken as it lands from the gas, with no full bond from its Ni to the slab. A form with one may be much lower, and may be the one in which it lands on another face. Each method takes the free molecule at its own lowest spin, with 0 unpaired electrons in rev-vdW-DF2, but 2 in r²SCAN+rVV10 and 2 in RPBE. On the surface they all began from rev-vdW-DF2's spin, so one that favours another may bind it too weakly, by up to several tenths of an eV. ", "rev-vdW-DF2": 1.34, "r²SCAN+rVV10": 1.31, "optB88-vdW": 1.43, "RPBE": 1.69}, {"member": "NiSi(111)", "note": "Each method takes the free molecule at its own lowest spin, with 0 unpaired electrons in rev-vdW-DF2, but 2 in r²SCAN+rVV10 and 2 in RPBE. On the surface they all began from rev-vdW-DF2's spin, so one that favours another may bind it too weakly, by up to several tenths of an eV. On PET-MAD the molecule broke as it landed in 17 of 112 tries, so it probably also has a faster way to split than this one.", "r²SCAN+rVV10": 1.73, "optB88-vdW": 1.75, "RPBE": 1.93}, {"member": "Ni₂Al₃(10-11)", "note": "Each method takes the free molecule at its own lowest spin, with 0 unpaired electrons in rev-vdW-DF2, but 2 in r²SCAN+rVV10 and 2 in RPBE. On the surface they all began from rev-vdW-DF2's spin, so one that favours another may bind it too weakly, by up to several tenths of an eV. On PET-MAD the molecule broke as it landed in 26 of 112 tries, so it probably also has a faster way to split than this one.", "rev-vdW-DF2": 1.35, "r²SCAN+rVV10": 1.41, "optB88-vdW": 1.4, "RPBE": 1.49}]}]}